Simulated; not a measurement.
{"formula": "Fe3Ni12Ru", "space_group": "P4/mmm", "property": "Mössbauer parameters", "of": {"nucleus": "99Ru"}, "method": {"name": "r²SCAN", "program": "dft", "known_error": "In our tests its isomer shifts missed 11 measured ones by 0.06 mm/s on average, of a range of 1.9."}, "notes": ["The parameters are for atoms at rest. Velocities are for the γ ray of 89.4 keV. The coupling is eQVzz, for the excited level's tabulated quadrupole moment Q of +231 mb (Stone, IAEA, INDC(NDS)-0833, 2021).", "The hyperfine field rests on the calculated magnetic order, leaves out its orbital and dipolar parts, which can be as large, and isn't given as a value. In our tests on two oxides, with parallel spins, it was 0.9 and 2.9 times the measured one.", "The isomer shift is against Ru metal, from the density at the nucleus by a straight line that is fitted to the measured shifts of 11 sites. Four of those are complex ions, which we calculated in salts of our own choice. We haven't compared this nucleus's calculated couplings with measured ones.", "The gradients are those of the magnetic state, whose order, uneven filling of the orbitals or slight distortion can give a site a gradient or an asymmetry that the structure's symmetry forbids.", "The remaining notes are on the crystal's structure and ground state.", "r²SCAN puts the magnetic metals Cr, Fe and Co too low in energy beside many of their compounds, so one that has been made can seem unstable, most of all where that element is among its competing phases.", "r²SCAN can give a metal moments that are too large, or that the real one lacks, and can choose the wrong order."], "caution": "The crystal's structure or ground state is in some doubt; see the notes after the results.", "values": {"sites": {"Ru": {"isomer_shift_mm_per_s": -0.06, "quadrupole_coupling_mm_per_s": 0.04, "Vzz_1e21_V_per_m2": 0.48, "asymmetry": 0, "Vzz_axis": "along c", "contact_hyperfine_field_T": null}}}, "structure": {"cell": {"a": 3.539, "c": 14.128}, "sites": [["Fe", "1a", 0, 0, 0], ["Fe", "2g", 0, 0, 0.2465], ["Ni", "1c", 0.5, 0.5, 0], ["Ni", "1d", 0.5, 0.5, 0.5], ["Ni", "2h", 0.5, 0.5, 0.2474], ["Ni", "4i", 0, 0.5, 0.1235], ["Ni", "4i", 0, 0.5, 0.3707], ["Ru", "1b", 0, 0, 0.5]], "relaxed_in": "r²SCAN", "starting_structure": "a calculated one from the Alexandria database"}, "ground_state": {"method": "r²SCAN", "program": "dft", "energy_above_hull_meV_per_atom": 28, "magnetic_order": "ferromagnetic"}, "notes_on_the_results": {"notes": ["At Ru the calculation gives a contact hyperfine field of −45.7 T, counted as positive along the crystal's net spin moment.", "By Löwdin's projections, Ru's d orbitals hold 7.39 electrons, and dxy + dx²−y² − (dxz + dyz)/2 − dz² is +0.03, with z along the axis of Vzz. These counts move charge from anions to cations, so they compare only between sites with like neighbours, and to about 0.03 electron. A positive imbalance makes Vzz more positive, but uneven p orbitals, which aren't counted, often outweigh it.", "The remaining notes are on the crystal's structure and ground state.", "The ground state leaves out spin–orbit coupling, which is strong on Ru, and can change or remove the moments, and with them the order and any gap."]}, "run_times": {"this_property": ["r²SCAN single point with electric field gradients, 2 runs (16 atoms, spin-polarised): 73 s (484 k-points) and 3.1 min (1,014 k-points) on 16 vCPUs (Intel Xeon).", "r²SCAN single point (16 atoms, 1,176 k-points, spin-polarised): 74 s on 16 vCPUs (AMD EPYC).", "Together these used 89 vCPU-minutes."]}}